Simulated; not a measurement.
{"formula": "MnSc2Se2S2", "space_group": "Cm", "property": "effective masses", "method": {"name": "r²SCAN without spin–orbit coupling or phonons, as the bare bands' conductivity masses, averaged over each edge's carriers at 300 K", "program": "The DFT code and BoltzTraP2 26.3.1", "known_error": "We have no test on magnets, whose masses depend strongly on the functional."}, "notes": ["A carrier's mass is the harmonic mean over directions.", "The distance to the next band is the least at one k-point, among the states within 0.1 eV of the edge.", "The moments are held in their order, which a real crystal may have lost at 300 K. Another order, even of nearly the same energy, can halve or double a heavy mass.", "The remaining notes are on the crystal's structure and ground state.", "r²SCAN can choose the wrong magnetic order, or give one to a crystal that really has none."], "caution": "The crystal's structure or ground state is in some doubt; see the notes after the results.", "structure": {"cell": {"a": 13.877, "b": 3.757, "c": 6.545, "beta": 117.58}, "sites": [["Mn", "2a", 0, 0, 0], ["Sc", "2a", 0.262, 0, 0.3071], ["Sc", "2a", 0.7312, 0, 0.7543], ["Se", "2a", 0.1135, 0, 0.4644], ["Se", "2a", 0.369, 0, 0.053], ["S", "2a", 0.6335, 0, 0.0099], ["S", "2a", 0.867, 0, 0.5789]], "relaxed_in": "r²SCAN", "starting_structure": "a calculated one, made by putting other elements into a structure from the Materials Project or the Crystallography Open Database and relaxing it with the learned potential PET-OMat"}, "values": {"electron_mass_mₑ": 0.81, "electron_masses_by_direction_mₑ": {"along b": 0.36, "at 8° from the normal to the ab plane": 1.5, "at 8° from a": 3.6}, "electron_density_of_states_mass_mₑ": 1.3, "effective_density_of_conduction_states_at_300_K_per_cm3": 3.9e+19, "distance_to_the_next_conduction_band_of_its_spin_eV": 0.26, "hole_mass_mₑ": 0.53, "hole_masses_by_direction_mₑ": {"along b": 0.25, "at 4° from c": 1.0, "at 4° from the normal to the bc plane": 1.5}, "hole_density_of_states_mass_mₑ": 0.65, "effective_density_of_valence_states_at_300_K_per_cm3": 1.3e+19, "distance_to_the_next_valence_band_of_its_spin_eV": 0.05}, "ground_state": {"method": "r²SCAN", "program": "dft", "energy_above_hull_meV_per_atom": 32, "magnetic_order": "antiferromagnetic"}, "notes_on_the_results": {"notes": ["The magnetic cell is twice as large as the crystal's primitive cell. That folds the bands, so the next band can be the same one, brought from another wavevector.", "The remaining notes are on the crystal's structure and ground state.", "Without a U, the gap in r²SCAN of a compound with moments on an open d shell can be several times too narrow."]}, "run_times": {"this_property": ["r²SCAN single point with band energies, 6 runs (14 atoms, 120 k-points, spin-polarised): from 54 s (bands at 55 k-points) to 81 s (bands at 255 k-points) on 16 vCPUs (AMD EPYC), summing to 7.1 min.", "BoltzTraP2, band interpolation and Boltzmann transport (14 atoms, 16 bands, 762 irreducible k-points): 29 s on 4 vCPUs (Intel Xeon).", "Together these used 1.9 vCPU-hours."]}}